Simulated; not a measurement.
{"material": "amorphous Ba₃₇Zr₃₂La₃₁ oxide", "nominal_atomic_percent": {"Ba": 14.95, "La": 12.53, "O": 59.6, "Zr": 12.93}, "how_its_cells_were_made": "The learned potential PET-MAD-S 1.6 cooled 6 melts of about 101 atoms (starting temperature 4400 to 4500 K) at 96 to 99 K/ps, with its pressure corrected to DFT's, to 45% of their starting temperature, and then to 300 K in a few ps. VASP, in r²SCAN+rVV10 without spin, then relaxed each glass's atoms and volume at 0 K. Springs kept the hot anions from pairing. So fast a quench leaves more disorder than a real glass has, and the composition may really crystallise or unmix.", "cells": 6, "density": {"method": "The volume that VASP's r²SCAN+rVV10 gave after the learned potential's quench.", "known_error": "It was 4% from the measured density (root mean square) in 45 oxide glasses and dense films.", "g_per_cm3": 5.59}, "thermal_conductivity": {"method": "Calculated by the harmonic theory of Allen and Feldman, in r²SCAN+rVV10 without spin, by our plane-wave PAW DFT code. That relaxed each cell's atoms again at its volume, to 0.003 eV/Å, and found its force constants by perturbation theory, at 500 eV and Γ. They were interpolated to 4×4×4 wavevectors, with the long-ranged forces of the Born charges. A mode's diffusivity sums its couplings to the others by the heat flux, and we gave that sum's delta function a Gaussian's standard deviation of 0.77 to 0.84 meV, which is four spacings of the lower half of the modes. The modes have Bose–Einstein statistics, and the structure is frozen at every temperature. Anharmonicity, the long free paths of sound waves, any electrons' heat and a film's interfaces are left out.", "known_error": "It usually reads low, and it failed its check on films. For about 55 bulk oxide glasses at room temperature, it gave a median 0.8 of the measured value, and 0.65 to 1.1 for eight in ten. About a quarter of those were measured as diffusivities, which we multiplied by our own heat capacities. For 19 oxide and nitride films the median was 0.8 too, but that range was 0.5 to 1.6, and it predicted the changes between one laboratory's films no better than assuming none. In–Zn and In–Ga–Zn oxides read 0.45 to 0.75, and no oxide of Hf or Zr could be checked. Other temperatures are nearly unchecked, and the cold values can be much lower still, as Si₃N₄'s was at 100 K.", "numerical_tests": "In tests on three to fourteen oxide cells each, other k-points, a higher cutoff or HSE06 moved the value at 300 K by under 2%. Twice the atoms moved Al₂O₃'s by 2%, and SiO₂'s by −1 ± 8%. VASP's force constants, with our own sum, agreed within 3% in two cells.", "cautions": ["Some of these results are doubtful; see the notes after them."], "at_300_k_w_per_m_k": 0.619, "its_standard_error_over_the_cells": 0.007, "by_cell_at_300_k_w_per_m_k": {"1": 0.616, "2": 0.633, "3": 0.641, "4": 0.607, "5": 0.627, "6": 0.591}, "thermal_diffusivity_at_300_k_mm2_per_s": 0.314, "by_temperature_w_per_m_k": {"100 K": 0.363, "150 K": 0.469, "200 K": 0.54, "250 K": 0.587, "300 K": 0.619, "400 K": 0.657, "500 K": 0.676, "600 K": 0.688}, "notes_on_the_results": {"cautions": ["In cell 4, some interpolated modes away from Γ are imaginary, and are left out."]}}, "minimum_thermal_conductivity": {"method": "Cahill and Pohl's formula, for comparison, with the speeds of sound from Voigt's averages of VASP's r²SCAN+rVV10 elastic constants. For those a learned potential proposed how the ions follow a strain.", "known_error": "For about 75 oxides and nitrides, the value at 300 K was a median 1.0 times the measured one, and 0.7 to 1.6 for eight in ten. Such cells' Young's moduli average about a fifth under the measured ones, so the speeds are probably a tenth low.", "longitudinal_and_transverse_speeds_km_per_s": [4.21, 2.12], "at_300_k_w_per_m_k": 0.65, "at_high_temperature_w_per_m_k": 0.7}, "thermodynamics": {"method": "Our harmonic sums over the same r²SCAN+rVV10 modes of our DFT code, at constant volume.", "known_error": "They weren't checked against measurements. They leave out anharmonicity, expansion, the glass transition and the configurational entropy.", "heat_capacity_j_per_g_k": {"100 K": 0.183, "150 K": 0.252, "200 K": 0.3, "250 K": 0.331, "300 K": 0.353, "400 K": 0.379, "500 K": 0.393, "600 K": 0.401}, "vibrational_entropy_at_300_k_j_per_k_and_mole_of_atoms": 26.4, "zero_point_energy_mev_per_atom": 51.4}, "vibrations": {"method": "Our sums over the same harmonic r²SCAN+rVV10 modes and Allen–Feldman diffusivities of our DFT code, with the cells pooled. A participation ratio is 1 where all atoms share a mode's energy equally.", "known_error": "They weren't checked against measurements. In four cells of various glasses, VASP's wavenumbers agreed within about 5 cm⁻¹ (root mean square). So small a cell describes the lowest band poorly, and overstates a localised mode's participation ratio.", "columns": ["per cent of the modes", "their mean diffusivity in mm²/s", "per cent of the conductivity at 300 K", "their mean participation ratio at Γ", "per cent of the infrared intensity at Γ, by the Born charges of every cell"], "by_wavenumber_per_cm": {"0 to 50": [4.3, 0.617, 10.1, 0.2, 0.4], "50 to 100": [13.5, 0.426, 21.7, 0.24, 1.6], "100 to 150": [12.4, 0.34, 15.6, 0.32, 4.6], "150 to 200": [10.7, 0.248, 9.5, 0.38, 7.8], "200 to 250": [9.7, 0.221, 7.4, 0.36, 10.0], "250 to 300": [9.5, 0.236, 7.4, 0.33, 16.0], "300 to 350": [8.3, 0.279, 7.2, 0.33, 16.2], "350 to 400": [7.1, 0.288, 6.0, 0.31, 11.3], "400 to 450": [6.1, 0.28, 4.7, 0.27, 9.2], "450 to 500": [5.1, 0.276, 3.5, 0.24, 8.1], "500 to 550": [4.3, 0.323, 3.2, 0.24, 7.5], "550 to 600": [3.1, 0.345, 2.2, 0.24, 4.1], "600 to 650": [2.3, 0.263, 1.1, 0.18, 1.7], "650 to 700": [2.6, 0.072, 0.3, 0.11, 1.0], "700 to 750": [0.9, 0.02, 0.0, 0.04, 0.5], "750 to 800": [0.1, 0.001, 0.0, 0.04, 0.0]}}, "dielectric_response": {"method": "Perturbation theory in r²SCAN+rVV10 by our DFT code, on a shifted 2×2×2 mesh, with the ions' part from the harmonic modes at Γ. One soft mode can dominate that part in a cell, so these are medians over every cell.", "known_error": "These weren't themselves checked against measurements. In 356 oxide cells both constants were a median 2% above those of a method in VASP, whose static constant erred by about 25% against measured oxides. That one was 1.6 to 1.8 times too high for five of nine films with much La or Zr, and only 0.4 to 0.6 of the four highest measured constants, those of Nb₂O₅, SrTa₂O₆, LaLuO₃ and a bismuth borate.", "electronic_dielectric_constant": 3.95, "static_dielectric_constant": 20.6, "mean_born_charges_e": {"Ba": 2.74, "La": 4.0, "O": -2.52, "Zr": 4.57}}, "run_times": ["r²SCAN+rVV10 relaxation, perturbation theory with a field and Allen–Feldman sums in our DFT code, 6 runs (99 to 104 atoms): 658 to 1,111 s each on 16 vCPUs (AMD EPYC)."]}